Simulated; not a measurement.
{"formula": "VF5", "space_group": "P2_1", "property": "Bader charges", "method": {"name": "r²SCAN+rVV10, with Bader's analysis of the density", "program": "our DFT code", "known_error": "In our tests on over 100 crystals, our DFT code's and VASP's mean charges of an element differed by 0.01 e in the median, and by about 0.3 e at most, in perchlorates, where our DFT code's match a calculation with all the electrons."}, "notes": ["Sites are numbered by element in the order of the structure's list, and are given only where an element's atoms differ by 0.05 e or more.", "A Bader charge is not an oxidation state: in a salt it's usually smaller, and in an alloy it also counts how the atoms share the space.", "Our own script averages the atoms' charges, and gives any maximum of the density on a bond between two like atoms of a non-metal or metalloid to those atoms.", "The remaining notes are on the crystal's structure and ground state.", "The gap of a halide in r²SCAN+rVV10 is typically 25 to 35% too narrow, by our tests."], "caution": "The crystal's structure or ground state is in some doubt; see the notes after the results.", "structure": {"cell": {"a": 5.126, "b": 8.745, "c": 6.893, "beta": 94.69}, "sites": [["V", "2a", 0.1783, 0, 0.0444], ["V", "2a", 0.2779, 0.401, 0.5764], ["F", "2a", 0.2097, 0.8274, 0.9277], ["F", "2a", 0.1643, 0.1348, 0.2272], ["F", "2a", 0.0374, 0.5808, 0.1247], ["F", "2a", 0.0988, 0.4017, 0.8319], ["F", "2a", 0.4579, 0.0754, 0.9663], ["F", "2a", 0.4391, 0.3999, 0.3716], ["F", "2a", 0.4095, 0.8894, 0.2536], ["F", "2a", 0.032, 0.9095, 0.5339], ["F", "2a", 0.3021, 0.5955, 0.6208], ["F", "2a", 0.2727, 0.2057, 0.6143]], "relaxed_in": "r²SCAN+rVV10", "starting_structure": "a calculated one from the Materials Project"}, "values": {"mean_charges_e": {"V": 2.61, "F": -0.52}, "charges_of_unlike_sites_e": {"F1": -0.49, "F2": -0.51, "F3": -0.47, "F4": -0.66, "F5": -0.48, "F6": -0.46, "F7": -0.66, "F8": -0.48, "F9": -0.5, "F10": -0.5}, "mean_basin_volumes_Å3": {"V": 5.9, "F": 14.0}}, "ground_state": {"method": "r²SCAN+rVV10", "program": "our DFT code", "energy_above_hull_meV_per_atom": 0, "magnetic_order": "none"}, "notes_on_the_results": {"notes": ["The remaining notes are on the crystal's structure and ground state.", "The crystal's relaxation moved far from the starting structure."]}, "run_times": {"this_property": ["Our DFT code, r²SCAN+rVV10 single point with Bader charges (24 atoms, 120 k-points): 25 s on 16 vCPUs (AMD EPYC)."]}}